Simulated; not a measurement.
{"formula": "Zr6AgTe2", "space_group": "P-62m", "property": "plasma frequency and Fermi velocity", "method": {"name": "r²SCAN", "program": "The DFT code and BoltzTraP2 26.3.1", "known_error": "In our tests on 28 metals, its plasma frequencies missed the measured ones by 13% in the median and were mostly too high, most of all in the magnets Fe and FeSn, at 1.7 and 2.6 times the measured."}, "notes": ["BoltzTraP2 interpolated the bands from 247 irreducible k-points. The sums over the Fermi surface are at 300 K, without spin–orbit coupling. The plasma frequency is Drude's, unscreened. All electrons are taken to have one mean free path λ, which isn't calculated. Correlations that make electrons heavier are left out."], "values": {"plasma_frequency_eV": 2.05, "rms_fermi_velocity_1e5_m_per_s": 2.53, "resistivity_times_mean_free_path_1e-16_ohm_m2": 33.2, "lowest_plasma_frequency_eV": 1.07, "highest_plasma_frequency_eV": 3.21, "resistivity_times_mean_free_path_along_best_axis_1e-16_ohm_m2": 14.7, "resistivity_times_mean_free_path_along_worst_axis_1e-16_ohm_m2": 89.5}, "structure": {"cell": {"a": 7.731, "c": 3.873}, "sites": [["Zr", "3f", 0.4127, 0, 0], ["Zr", "3g", 0.7488, 0, 0.5], ["Ag", "1a", 0, 0, 0], ["Te", "2d", "1/3", "2/3", 0.5]], "relaxed_in": "r²SCAN", "starting_structure": "a calculated one from the Open Quantum Materials Database"}, "ground_state": {"method": "r²SCAN", "program": "dft", "energy_above_hull_meV_per_atom": 38, "magnetic_order": "none"}, "notes_on_the_results": {"notes": ["The plasma frequency is 1.07 eV in the ab plane and 3.21 along c, with a root mean square of 2.05. On their own k-mesh, these sums have 0.56 states per eV and atom at the Fermi level.", "The resistivity times λ is 89.5 × 10⁻¹⁶ Ω m² in the ab plane and 14.7 along c, with a harmonic mean of 33.2."]}, "run_times": {"this_property": ["r²SCAN single point with band energies (9 atoms, 250 k-points, bands at 49 k-points): 19 s on 4 vCPUs (AMD EPYC).", "r²SCAN single point with band energies, 4 runs (9 atoms, 250 k-points): from 11 s (bands at 108 k-points) to 21 s (bands at 320 k-points) on 16 vCPUs (AMD EPYC), summing to 64 s.", "BoltzTraP2, band interpolation and Boltzmann transport, 3 runs (9 atoms, 9 bands): from 2 s (49 irreducible k-points) to 3 s (247 irreducible k-points) on 4 vCPUs (Intel Xeon), summing to 7 s.", "Together these used 19 vCPU-minutes."]}}